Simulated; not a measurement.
{"formula": "Cu2MgSiSe2S2", "space_group": "Pmn2_1", "property": "random alloy", "of": {"alloy": "Cu2MgSi(Se1-xSx)4", "x": 0.5}, "method": {"name": "r²SCAN on a special quasirandom cell of 96 atoms, at 0 K and without the entropy of mixing; the gap is HSE06's without spin–orbit coupling, self-consistent on one k-point, plus what a dense mesh adds in the end members, and with degenerate band edges averaged", "program": "The DFT code, and icet 4.0 for the arrangement", "known_error": "In our tests on 80 compounds of Cu or Ag, HSE06 missed the measured gap by 0.35 eV on average, and was usually too narrow; in 15 alloys, mostly of tetrahedral semiconductors, its bowing was 0.2 eV off on average."}, "notes": ["A point with no name holds a band edge of an end member, and in the alloy may lie on a valley's slope.", "The distances are means over each shared site's 4 nearest atoms.", "Se is spread evenly over 3 kinds of site, though real atoms may prefer one.", "The formation energy is relative to fcc Cu, hcp Mg, diamond Si, trigonal Se and orthorhombic S₈.", "Coordinates of k are in the reciprocal axes of the conventional cell."], "values": {"band_gap_eV": 2.55, "band_gap_with_spin_orbit_eV": 2.54, "gap_type": "direct", "valence_top_at": "Γ", "conduction_bottom_at": "Γ", "gaps_to_the_conduction_edge_at_other_points_eV": {"near k = (0, 0, 0.39)": 2.85}, "bowing_at_this_x_eV": 0.14, "end_members_gaps_in_this_structure_eV": {"Cu2MgSiSe4": 2.1, "Cu2MgSiS4": 3.07}, "mixing_energy_meV_per_atom": 7.6, "interaction_parameter_eV_per_shared_site": 0.061, "formation_energy_eV_per_atom": -0.736, "density_g_per_cm3": 4.12, "volume_Å3_per_atom": 20.23, "volume_above_vegards_law_percent": -0.1, "mean_nearest_neighbour_distances_Å": {"Cu–Se": 2.42, "Cu–S": 2.3, "Mg–Se": 2.58, "Mg–S": 2.48, "Si–Se": 2.28, "Si–S": 2.16}}, "structure": {"cell": {"a": 7.744, "b": 6.594, "c": 6.338}, "sites": [["Cu", "4b", 0.2478, 0.1767, 0], ["Mg", "2a", 0, 0.3449, 0.4897], ["Si", "2a", 0, 0.6773, 0.992], [{"Se": 0.5, "S": 0.5}, "2a", 0, 0.3562, 0.8884], [{"Se": 0.5, "S": 0.5}, "2a", 0, 0.6957, 0.3419], [{"Se": 0.5, "S": 0.5}, "4b", 0.23, 0.8394, 0.8687]], "relaxed_in": "r²SCAN", "starting_structure": "one between the relaxed Cu2MgSiSe4 and Cu2MgSiS4, both begun in the structure of Cu2MgSiSe4, which is a measured one from the Crystallography Open Database"}, "ground_state": {"method": "r²SCAN", "program": "dft", "energy_above_hull_meV_per_atom": 25}, "notes_on_the_results": {"notes": ["Among measured and predicted phases the hull is of Cu3SiSe4 (I-42m), Mg2SiS4 (Pnma) and Cu, and lies 17 meV per atom below the end members in this structure, from which the mixing energy is taken.", "The structure is the supercell's average, in Cu2MgSiSe4's symmetry, and the atoms lie up to 0.23 Å from its sites. A learned potential took the relaxation's first steps, and DFT finished it."]}, "run_times": {"this_property": ["r²SCAN single point, 2 runs (16 atoms): 31 s (120 k-points) and 72 s (36 k-points, spin-polarised) on 4 vCPUs.", "r²SCAN relaxation (16 atoms, 36 k-points, 5 steps): 42 s on 4 vCPUs (Intel Xeon 6975P-C).", "r²SCAN single point with band energies (16 atoms, 36 k-points, bands at 66 k-points): 22 s on 16 vCPUs (AMD EPYC).", "r²SCAN single point with band energies (16 atoms, 36 k-points, bands at 4 k-points): 26 s on 4 vCPUs (Intel Xeon 6975P-C).", "The learned potential PET-MAD, first guess at the structure, which DFT may not use (16 atoms): 21 s on 4 vCPUs (Intel Xeon).", "r²SCAN single point, 4 runs (16 atoms): from 31 s (36 k-points, spin-polarised) to 44 s (48 k-points) on 4 vCPUs (Intel Xeon), summing to 2.5 min.", "r²SCAN relaxation (16 atoms, 36 k-points, 5 steps): 23 s on 4 vCPUs (Intel Xeon).", "r²SCAN relaxation (96 atoms, 2×2×2 k-mesh, 5 steps): 2.6 min on 16 vCPUs (Intel Xeon).", "r²SCAN single point with band energies, 2 runs: 18 s (16 atoms, 36 k-points, bands at 72 k-points) and 49 s (96 atoms, 1 k-point, bands at 4 k-points) on 16 vCPUs (Intel Xeon).", "r²SCAN single point with band energies, 3 runs (16 atoms, bands at 4 k-points): from 13 s to 24 s (both of those: 6 k-points) on 4 vCPUs (Intel Xeon), summing to 55 s.", "The learned potential PET-MAD, relaxations of the shaken end members, with the choice of their supercell (96 atoms): 53 s on 4 vCPUs (AMD EPYC).", "HSE06 single point with band energies, 4 runs (16 atoms, bands at 4 k-points): from 31 s (6 k-points) to 82 s (54 k-points) on 16 vCPUs (Intel Xeon), summing to 3.5 min.", "icet and the learned potential PET-MAD, search for a special quasirandom structure, and its relaxation to start DFT from (96 atoms): 52 s on 4 vCPUs (Intel Xeon).", "r²SCAN+SOC single point with band energies, 2 runs (16 atoms, 6 k-points, bands at 4 k-points): 42 to 61 s each on 4 vCPUs (Intel Xeon).", "HSE06 single point with unfolded bands (96 atoms, 1 k-point, bands at 4 k-points): 48 min on 32 vCPUs (Intel Xeon).", "Together these used 28 vCPU-hours.", "Its runs, timed or not, include those on its pure end members."]}}